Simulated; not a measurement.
{"formula": "K5AgBr6", "space_group": "C2/m", "property": "electric field gradients and quadrupole couplings", "method": {"name": "r²SCAN+rVV10", "program": "dft", "known_error": "In our tests on 74 crystals, 83 quadrupole couplings of various elements lay typically 10% from the measured ones, and within 25% four times in five, though small ones can be far off."}, "notes": ["The gradients are for atoms at rest. Vzz is the tensor's principal value of largest size. A coupling is the size of eQVzz/h, for the isotope's tabulated quadrupole moment Q (Stone, IAEA, INDC(NDS)-0833, 2021). A site's number counts its element's sites in the structure's order.", "The remaining notes are on the crystal's structure and ground state.", "r²SCAN+rVV10 puts Cu's and Ag's filled d levels too high, so such a compound's gap is typically 1 to 2 eV too narrow, and can close."], "caution": "Some of these results are doubtful; see the notes after them.", "structure": {"cell": {"a": 7.828, "b": 13.585, "c": 7.814, "beta": 109.52}, "sites": [["K", "2a", 0, 0, 0], ["K", "4g", 0, 0.3293, 0], ["K", "4h", 0, 0.1659, 0.5], ["Ag", "2d", 0, 0.5, 0.5], ["Br", "4i", 0.2712, 0, 0.7344], ["Br", "8j", 0.2355, 0.3435, 0.7372]], "relaxed_in": "r²SCAN+rVV10", "starting_structure": "a calculated one from the Alexandria database"}, "values": {"sites": {"K1": {"Vzz_1e21_V_per_m2": 1.38, "asymmetry": 0.86, "isotope": "39K", "quadrupole_coupling_size_MHz": 2.02, "highest_NQR_line_MHz": 1.13}, "K2": {"Vzz_1e21_V_per_m2": -0.75, "asymmetry": 0.38, "isotope": "39K", "quadrupole_coupling_size_MHz": 1.09, "highest_NQR_line_MHz": 0.559}, "K3": {"Vzz_1e21_V_per_m2": 0.6, "asymmetry": 0.15, "isotope": "39K", "quadrupole_coupling_size_MHz": 0.878, "highest_NQR_line_MHz": 0.441}, "Ag": {"Vzz_1e21_V_per_m2": -1.16, "asymmetry": 0.11}, "Br1": {"Vzz_1e21_V_per_m2": 7.98, "asymmetry": 0.2, "Vzz_axis": "towards a neighbouring Ag", "isotope": "79Br", "quadrupole_coupling_size_MHz": 59.6, "highest_NQR_line_MHz": 30.0}, "Br2": {"Vzz_1e21_V_per_m2": 6.7, "asymmetry": 0.13, "Vzz_axis": "along its bonds to Ag and K", "isotope": "79Br", "quadrupole_coupling_size_MHz": 50.0, "highest_NQR_line_MHz": 25.1}}}, "ground_state": {"method": "r²SCAN+rVV10", "program": "dft", "energy_above_hull_meV_per_atom": 27, "magnetic_order": "none"}, "notes_on_the_results": {"notes": ["By Löwdin's projections, Br1's p orbital along the axis of Vzz holds 1.88 electrons, and the two across it 1.93 each on average; Br2's p orbital along the axis of Vzz holds 1.89 electrons, and the two across it 1.93 each on average. These counts move charge from anions to cations, so they compare only between sites with like neighbours, and to about 0.03 electron. In our tests an imbalance of under 0.2 electron followed the gradient poorly.", "Where the asymmetry is near 1, Vzz's sign and axis say little."]}, "run_times": {"this_property": ["r²SCAN+rVV10 single point with electric field gradients (12 atoms, 108 k-points): 10 s on 16 vCPUs (Intel Xeon).", "r²SCAN+rVV10 single point (12 atoms, 108 k-points): 8 s on 16 vCPUs (AMD EPYC).", "Together these used 4.8 vCPU-minutes."]}}